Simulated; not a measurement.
{"formula": "Rb3K3PbBr8", "space_group": "R-3m", "property": "effective masses", "method": {"name": "r²SCAN+rVV10 without spin–orbit coupling or phonons, as the bare bands' conductivity masses, averaged over each edge's carriers at 300 K", "program": "The DFT code and BoltzTraP2 26.3.1"}, "notes": ["A carrier's mass is the harmonic mean over directions.", "The distance to the next band is the least at one k-point, among the states within 0.1 eV of the edge.", "Spin–orbit coupling on its heavy atoms can change the masses markedly.", "Coordinates of k are in the reciprocal axes of the conventional cell.", "The remaining notes are on the crystal's structure and ground state.", "Without spin–orbit coupling, the gap in r²SCAN+rVV10 of a halide of Tl or Pb is typically about 10% too narrow.", "With spin–orbit coupling a gap in r²SCAN+rVV10 is usually too narrow, so it needn't be nearer the real one than the gap without."], "caution": "Some of these results are doubtful; see the notes after them.", "values": {"electron_mass_mₑ": 0.93, "electron_masses_by_direction_mₑ": {"in the ab plane": 0.74, "along c": 1.8}, "electron_density_of_states_mass_mₑ": 1.0, "effective_density_of_conduction_states_at_300_K_per_cm3": 2.6e+19, "conduction_bottom_at": "zone-boundary point k = (0, 0, 1.5)", "distance_to_the_next_conduction_band_eV": 0.42, "hole_mass_mₑ": 5.0, "hole_masses_by_direction_mₑ": {"in the ab plane": 4.2, "along c": 7.4}, "hole_density_of_states_mass_mₑ": 10, "effective_density_of_valence_states_at_300_K_per_cm3": 8e+20, "valence_top_at": "zone-boundary point k = (0, 0.5, 1)", "distance_to_the_next_valence_band_eV": 0.68}, "structure": {"cell": {"a": 9.331, "c": 23.539}, "sites": [["Rb", "9d", 0.5, 0, 0.5], ["K", "9e", 0.5, 0, 0], ["Pb", "3a", 0, 0, 0], ["Br", "6c", 0, 0, 0.2544], ["Br", "18h", 0.1552, 0.8448, 0.0734]], "relaxed_in": "r²SCAN+rVV10", "starting_structure": "a calculated one from the Alexandria database"}, "ground_state": {"method": "r²SCAN+rVV10", "program": "dft", "energy_above_hull_meV_per_atom": 18, "magnetic_order": "none"}, "notes_on_the_results": {"notes": ["With spin–orbit coupling the conduction bottom is at Γ, so the electrons' masses may differ from these."], "on_the_method": {"known_error": "We have no test on bands as narrow as its holes', whose masses depend strongly on the functional, and whose real carriers often hop as small polarons."}}, "run_times": {"this_property": ["r²SCAN+rVV10 single point with band energies, 5 runs (15 atoms, 16 k-points): from 6 s (bands at 16 k-points) to 58 s (bands at 320 k-points) on 16 vCPUs, summing to 2.1 min.", "r²SCAN+rVV10 single point with band energies (15 atoms, 16 k-points, bands at 1 k-point): 8 s on 4 vCPUs (Intel Xeon).", "BoltzTraP2, band interpolation and Boltzmann transport (15 atoms, 5 bands, 341 irreducible k-points): 3 s on 4 vCPUs (AMD EPYC).", "Together these used 35 vCPU-minutes."]}}